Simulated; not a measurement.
{"formula": "Y3Ni7Pd2", "space_group": "R-3m", "property": "magnetic ordering temperature, exchange couplings and magnons", "method": {"name": "r²SCAN linear response, with a classical Monte Carlo", "program": "The DFT code and UppASD 6.0.2"}, "notes": ["The spins are turned slightly, with all the electrons free to relax, and the energy is mapped on E = −Σ J e·e over pairs of unit vectors, so a positive J favours parallel spins.", "The Curie–Weiss temperature is much rougher than an ordering temperature, and can have the wrong sign where couplings compete.", "A coupling's neighbours are the number of such pairs that an atom of its first site has, on average.", "An element's sites are numbered as they come in the structure."], "caution": "Some of these results are doubtful; see the notes after them.", "values": {"curie_temperature_K": 86, "mean_field_temperature_K": 104, "curie_weiss_temperature_K": 103, "model_keeps_the_order": true, "magnon_bandwidth_meV": 379, "spin_wave_stiffness_meV_Å2": 912, "exchange_stiffness_pJ_per_m": 3.0, "mean_spins_with_what_they_induce_μB": {"Ni1": 0.26, "Ni2": 0.2}, "chief_couplings": [{"pair": "Ni1–Ni2", "distance_Å": 2.47, "neighbours": 6, "J_meV": 4.39}, {"pair": "Ni1–Ni2", "distance_Å": 4.3, "neighbours": 12, "J_meV": 0.76}, {"pair": "Ni2–Ni2", "distance_Å": 2.49, "neighbours": 2, "J_meV": 2.78}, {"pair": "Ni2–Ni2", "distance_Å": 2.51, "neighbours": 2, "J_meV": 1.18}, {"pair": "Ni2–Ni2", "distance_Å": 4.24, "neighbours": 2, "J_meV": 0.46}, {"pair": "Ni2–Ni2", "distance_Å": 4.92, "neighbours": 1, "J_meV": 0.69}, {"pair": "Ni2–Ni2", "distance_Å": 4.92, "neighbours": 2, "J_meV": 0.23}, {"pair": "Ni2–Ni2", "distance_Å": 6.61, "neighbours": 14, "J_meV": {"from": 0.04, "to": 0.2}}, {"pair": "Ni1–Ni1", "distance_Å": 5.0, "neighbours": 6, "J_meV": 0.58}]}, "structure": {"cell": {"a": 5, "c": 24.905}, "sites": [["Y", "3a", 0, 0, 0], ["Y", "6c", 0, 0, 0.1393], ["Ni", "3b", 0, 0, 0.5], ["Ni", "18h", 0.1658, 0.8342, 0.2467], ["Pd", "6c", 0, 0, 0.3331]], "relaxed_in": "r²SCAN", "starting_structure": "a calculated one from the Alexandria database"}, "ground_state": {"method": "r²SCAN", "program": "dft", "energy_above_hull_meV_per_atom": 57, "magnetic_order": "ferromagnetic", "kind_of_order_is_decided_in_this_method": false}, "notes_on_the_results": {"notes": ["In this calculation it is a metal.", "All of one atom's couplings add up to: Ni1 +41.7, Ni2 +22.9 meV. The model fades them out between 12 and 24 Å, and each sum is of the faded ones, though the chief couplings are given whole.", "In the model this order is stable against every small turn, so no spiral, canting or other order lies lower.", "Moments this small change their size as they turn, which the model leaves out, so the temperatures may be wrong by a factor of two or more.", "The magnons are from linear spin-wave theory without anisotropy. Their stiffness is the geometric mean of three principal values that run from 800 to 970 meV Å². The higher magnons would be broadened by the electrons' spin flips. The model holds these small moments at a fixed size, so its magnons may be far off.", "The response is on a k-mesh of 500 points, with a smearing of 0.1 eV.", "A metal's distant couplings converge slowly. In our test on 142 metals of up to 16 atoms, by the force theorem, a k-mesh 1.5 times as fine, with the couplings faded out by 36 Å, changed the mean-field temperature by a median 1%. It changed those stiffnesses and magnon speeds that we would give as values by a median 3%, and one in ten by over 14%, and it reversed the order's stability against small turns in 9 of the metals.", "The remaining notes are on the crystal's structure and ground state.", "The magnetic order is undecided, since the lowest states are too close to rank with confidence. DFT often gives a metal weak moments that the real one lacks, so this one's may not be real."]}, "run_times": {"this_property": ["r²SCAN single point (12 atoms, 108 k-points, spin-polarised, light settings): 17 s on 4 vCPUs (Intel Xeon).", "r²SCAN single point with exchange couplings (12 atoms, 500 k-points, spin-polarised): 7.7 min on 16 vCPUs (Intel Xeon).", "UppASD, classical Heisenberg Monte Carlo temperature scan with the model's ground state and spin waves (7 spins and 7,848 couplings per cell, supercells of some thousands of spins): 5.8 min on 4 vCPUs (AMD EPYC).", "Together these used 2.5 vCPU-hours."]}}